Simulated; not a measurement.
{"formula": "BaSrCu2S2F2", "space_group": "P4mm", "property": "elastic stiffness", "method": {"name": "r²SCAN, from the stresses under strains of about 1% with the atoms relaxed, at 0 K", "program": "dft", "known_error": "In our tests of r²SCAN on semiconductors and insulators without moments, the bulk modulus was typically 6% from the measured one (167 crystals), and the shear modulus 4%, mostly too high (57)."}, "notes": ["The constants are the independent ones, in Voigt's notation, with x along a and y in the plane of a and b.", "The first three moduli are a polycrystal's, as Hill's means of Reuss's and Voigt's bounds, and they give the sound speeds and the Debye temperature. The hydrostatic bulk modulus is a single crystal's, in the limit of zero pressure. The minimum conductivity is Cahill's estimate of what vibrations alone would carry in the same solid fully disordered, at high temperature, and isn't the crystal's.", "An elastically stable crystal can still have unstable vibrations.", "The remaining notes are on the crystal's structure and ground state.", "r²SCAN puts Cu's and Ag's filled d levels too high, so such a compound's gap is typically 0.6 to 1.1 eV too narrow, and can close."], "structure": {"cell": {"a": 4.012, "c": 8.879}, "sites": [["Ba", "1a", 0, 0, 0], ["Sr", "1b", 0.5, 0.5, 0.3485], ["Cu", "2c", 0.5, 0, 0.6664], ["S", "1a", 0, 0, 0.5169], ["S", "1b", 0.5, 0.5, 0.8195], ["F", "2c", 0.5, 0, 0.1887]], "relaxed_in": "r²SCAN", "starting_structure": "a calculated one from the Open Quantum Materials Database"}, "values": {"bulk_modulus_GPa": 70.0, "shear_modulus_GPa": 33.3, "young_modulus_GPa": 86.2, "poisson_ratio": 0.29, "elastically_stable": true, "elastic_constants_GPa": {"C11": 127, "C12": 33.6, "C13": 52.6, "C33": 99.8, "C44": 39.3, "C66": 22.8}, "density_g_per_cm3": 5.28, "hydrostatic_bulk_modulus_GPa": 70.0, "bulk_modulus_bounds_GPa": [70.0, 70.0], "shear_modulus_bounds_GPa": [32.0, 34.6], "universal_anisotropy_index": 0.4, "bulk_over_shear_modulus": 2.1, "young_moduli_along_x_y_z_GPa": [98.5, 98.5, 65.3], "linear_compressibilities_along_x_y_z_per_TPa": [4.51, 4.51, 5.26], "longitudinal_sound_speed_km_per_s": 4.66, "transverse_sound_speed_km_per_s": 2.51, "mean_sound_speed_km_per_s": 2.8, "debye_temperature_K": 319, "minimum_lattice_thermal_conductivity_W_per_m_K": 0.79}, "ground_state": {"method": "r²SCAN", "program": "dft", "energy_above_hull_meV_per_atom": 8, "magnetic_order": "none"}, "run_times": {"this_property": ["r²SCAN relaxation in a fixed cell for the elastic constants, 2 runs (8 atoms, 128 k-points, 5 steps): 13 s each on 16 vCPUs (AMD EPYC).", "r²SCAN relaxation in a fixed cell for the elastic constants, 3 runs (8 atoms, 128 k-points): from 17 s (2 steps) to 27 s (4 steps) on 4 vCPUs (AMD EPYC), summing to 69 s.", "Together these used 12 vCPU-minutes."]}}